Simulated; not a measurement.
{"material": "amorphous B₄₅N₄₅H₁₀ at 3.070 g/cm³", "nominal_atomic_percent": {"B": 45.0, "H": 10.0, "N": 45.0}, "how_its_cells_were_made": "Learned potentials (NEPs) cooled 6 melts of about 107 atoms (starting temperature 4000 K) at 560 K/ps, at the stated density. Of several coolings of each, the amorphous one of lowest energy was annealed by the learned potential PET-MAD. The amorphous ones were 3 from NEP89. VASP, in r²SCAN+rVV10 without spin, then relaxed each glass's atoms at 0 K. Springs hindered gas molecules from forming while it was hot. The density is an input. So fast a quench leaves far more dangling bonds than a real film has, and the composition may really crystallise or unmix.", "cell": "Number 1 of 3. One cell's values scatter about the glass's.", "atoms_in_the_cell": {"B": 48, "H": 10, "N": 48}, "structure": {"method": "A learned potential's quench, last relaxed in r²SCAN+rVV10 by our DFT code.", "cubic_cell_side_angstrom": 8.661, "positions_angstrom": {"B": [[0.45, 6.07, 2.04], [3.09, 1.33, 5.2], [3.39, 0.77, 2.68], [0.26, 1.35, 6.07], [4.76, 3.57, 5.27], [5.88, 1.46, 5.3], [4.62, 8.01, 4.42], [3.38, 3.72, 0.37], [0.72, 6.35, 4.91], [6.55, 2.8, 3.12], [7.75, 7.3, 6.65], [0.7, 4.93, 5.88], [0.58, 0.28, 8.13], [4.29, 3.49, 2.71], [8.09, 4.78, 3.82], [4.53, 7.93, 1.68], [5.08, 4.32, 8.02], [8.19, 7.55, 3.82], [0.97, 4.06, 8.65], [2.69, 6.97, 3.12], [6.5, 0.39, 3.3], [0.17, 3.46, 1.98], [1.1, 8.57, 2.02], [3.38, 0.41, 0.56], [4.46, 8.61, 6.83], [0.96, 6.2, 7.57], [1.14, 8.33, 4.88], [6.79, 0.81, 7.69], [8.04, 7.53, 0.26], [8.63, 1.5, 3.6], [3.69, 6.48, 8.23], [2.02, 0.59, 7.35], [2.17, 4.43, 2.53], [7.4, 4.87, 7.49], [4.9, 5.53, 3.71], [5.4, 6.13, 6.16], [2.08, 2.68, 3.55], [5.75, 7.42, 8.3], [5.36, 5.58, 1.04], [7.49, 3.09, 5.49], [6.69, 6.74, 2.01], [2.26, 6.98, 0.71], [4.32, 1.97, 7.32], [7.65, 1.17, 1.32], [2.54, 3.46, 6.65], [5.34, 2.08, 0.98], [2.48, 4.15, 4.18], [7.82, 2.48, 8.19]], "H": [[6.82, 4.07, 0.57], [6.95, 4.56, 2.24], [2.7, 6.59, 5.17], [7.27, 5.54, 5.63], [3.84, 4.9, 6.44], [6.29, 7.18, 3.9], [6.26, 3.11, 7.11], [3.24, 5.93, 2.93], [3.03, 7.99, 5.72], [1.96, 1.73, 1.5]], "N": [[4.85, 4.69, 6.47], [5.44, 2.91, 2.22], [4.14, 4.22, 4.04], [1.05, 4.72, 1.62], [6.39, 4.8, 0.01], [6.09, 2.86, 4.81], [2.02, 7.04, 4.55], [4.62, 2.88, 8.46], [6.91, 8.01, 7.88], [1.65, 0.79, 5.91], [0.82, 2.47, 2.9], [3.52, 7.55, 0.68], [5.62, 0.48, 4.35], [4.55, 0.84, 1.45], [8.23, 4.28, 5.08], [8.31, 1.22, 7.38], [5.68, 5.6, 2.51], [7.23, 3.36, 7.02], [6.87, 7.67, 3.17], [0.27, 4.95, 7.55], [8.21, 1.83, 5.03], [1.99, 4.26, 5.64], [3.69, 2.56, 6.08], [2.27, 3.56, 8.08], [3.41, 0.74, 7.76], [8.44, 7.65, 5.32], [5.05, 6.55, 4.77], [0.22, 7.4, 7.63], [6.93, 6.0, 6.48], [7.56, 3.93, 2.76], [7.92, 6.47, 1.24], [3.84, 7.99, 3.06], [5.64, 7.17, 1.03], [6.69, 1.62, 0.33], [7.3, 1.46, 2.76], [8.66, 6.08, 3.54], [3.03, 1.6, 3.79], [4.18, 5.2, 0.19], [0.56, 0.05, 3.49], [2.29, 0.77, 1.59], [2.24, 6.43, 8.05], [8.66, 3.06, 0.52], [1.58, 7.11, 1.97], [3.19, 3.65, 1.84], [5.58, 1.09, 6.75], [4.76, 7.13, 7.28], [3.78, 8.61, 5.53], [0.01, 0.19, 0.95]]}}, "density": {"method": "It's an input.", "g_per_cm3": 3.07}, "pressure": {"method": "The static pressure at that density, in r²SCAN+rVV10 by our DFT code.", "known_error": "It was within 1.5 GPa of VASP's in 19 films. It depends on the quench, and isn't a prediction of a deposited film's stress.", "caution": "Some of these results are doubtful; see the notes after them.", "gpa": 18.7, "notes_on_the_results": {"caution": ["At this density the quenched network is strongly compressed, so the values below aren't those of a film that is free of stress."]}}, "thermal_conductivity": {"method": "Calculated by the harmonic theory of Allen and Feldman, in r²SCAN+rVV10 without spin, by our plane-wave PAW DFT code. That relaxed the cell's atoms again at its volume, to 0.003 eV/Å, and found its force constants by perturbation theory, at 500 eV and the k-point (¼, ¼, ¼). They were interpolated to 4×4×4 wavevectors, with the long-ranged forces of the Born charges. A mode's diffusivity sums its couplings to the others by the heat flux, and we gave that sum's delta function a Gaussian's standard deviation of 2.6 meV, which is four spacings of the lower half of the modes. The modes have Bose–Einstein statistics, and the structure is frozen at every temperature. Anharmonicity, the long free paths of sound waves, any electrons' heat and a film's interfaces are left out.", "known_error": "It failed its check, and can read far too low. For 17 films of silicon nitride, silicon and carbon at room temperature, it gave a median 0.7 of the measured value, and 0.4 to 1.0 for eight in ten. It told them apart no better than one constant does. Hydrogenated silicon came out at a third of the measured value, and a bulk diamond-like carbon at under a tenth. Three carbon films read 0.8 to 1.5 at room temperature, and 0.4 to 0.9 at 100 K.", "cautions": ["Some of these results are doubtful; see the notes after them."], "at_300_k_w_per_m_k": 2.12, "along_x_y_and_z_at_300_k_w_per_m_k": [2.07, 1.88, 2.43], "by_temperature_w_per_m_k": {"100 K": 0.47, "150 K": 0.905, "200 K": 1.35, "250 K": 1.77, "300 K": 2.12, "400 K": 2.67, "500 K": 3.03, "600 K": 3.28}, "notes_on_the_results": {"cautions": ["In this cell, halving or doubling the Gaussian changes the value at 300 K by 12%.", "In this cell, halving or doubling the Gaussian changes the value at 100 K by 41%."]}}, "dielectric_response": {"method": "Perturbation theory in r²SCAN+rVV10 by our DFT code, on a shifted 2×2×2 mesh, with the ions' part from the harmonic modes at Γ. One soft mode can dominate that part in a cell.", "known_error": "These weren't checked against measurements, and defect levels in a quenched cell's gap can inflate them. In 16 cells the electronic constant was a median 7% above that of a method in VASP, and the static one 11%.", "electronic_dielectric_constant": 4.84, "static_dielectric_constant": 8.14, "mean_born_charges_e": {"B": 2.0, "H": 0.4, "N": -2.09}}, "notes_on_the_results": {"remarks": ["3 of the 6 melts ended with crystallites or stacked layers, and are left out."]}, "run_times": ["r²SCAN+rVV10 relaxation, perturbation theory with a field and Allen–Feldman sums in our DFT code (106 atoms): 301 s on 16 vCPUs (AMD EPYC)."]}